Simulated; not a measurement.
{"step": "Al(C2H5)3* → Al(C2H5)2* + C2H5*", "covered_by": "CH3*, 10 in the cell, or 7.2 a nm²", "face": "Al₃Ta(110)", "about": "Part of a network of reactions for the thermal atomic layer deposition of Al3Ta on itself. The slab was cut from the crystal at rev-vdW-DF2's lattice (a = 3.846, c = 8.550 Å), and is 8.1 Å thick, with its lowest 57% of atoms held and Al outermost. In rev-vdW-DF2 it had the lowest surface energy of 23 endings of 9 low-index faces that aren't polar, each in its smallest cell, at chemical potentials midway between those of the film's equilibria with its two neighbouring solids. In rev-vdW-DF2's tests of this slab with Cl, CO and an adatom, a finer k-mesh than the energies' moved an energy of adsorption by up to 0.01 eV (0.7%), a wider cell (where the site was the same) by 0.01 eV (0.6%), and more held layers by 0.04 eV (2.3%), where the percentages are of those energies' mean size.", "method": "Plane-wave PAW DFT in our DFT code. rev-vdW-DF2 made the structures and vibrations, from starts that learned potentials proposed, and r²SCAN+rVV10, optB88-vdW and RPBE are single points on those structures. optB88-vdW is close kin to rev-vdW-DF2, so their agreement shows little. RPBE has no dispersion, so it binds large fragments too weakly, to the slab and to each other. A star marks what is adsorbed. Energies are electronic, with no zero-point energy unless they say so. PET-MAD ran with D3 dispersion. The slab is Al66Ta18, with its lowest 48 atoms held, in a cell of 1.40 nm² by 27.5 Å, with a dipole correction. Its k-mesh is 2×2 shifted for structures and 3×3 for energies, which are extrapolated from a Gaussian smearing of 0.2 eV. Each energy had a search for lower electronic states. rev-vdW-DF2's also tested for a magnet, and the other methods have spin only where it found one. In a bond or a structure the slab's atoms are marked (s) and the layer's (l), and z is from the slab's highest atom under the layer alone. Atoms count as bonded within 1.22 times the sum of their covalent radii plus 0.1 Å, and hollows of different stacking aren't told apart. Wavenumbers are with the slab held still, so by the reduced mass the stretch of a bond to one of its atoms is too low, by up to about half where that atom is much the lighter. The layer is held still too, so the stretch of a heavy atom's bond to one of its light atoms can be several times too low. The layer's copies are spectators, and whatever the equation names is added to them. Every structure has that same count, which stay whole on the slab but are arranged anew, and its energy is taken against the layer alone, as its own search arranged it, which needn't be the lowest way. What is added can squeeze the spectators into the rest of a small cell, which can cost more than on a wide face at this coverage. Only a metal atom that is added, bare or in a complex, may bond to spectators, and not if one of its ligands is their like. Any other bond to one counts as another species, and so as another step. Whether such a layer would form, or last at a process's temperature, isn't tested here. Each reactant and product is at its lowest found, in a cell of its own with the whole layer. But Al(C2H5)3* was sought by landing the free molecule, so a lower form may lie behind a barrier. A path may pass through such a form, and the values still count from the given one.", "the_layer_alone_in_rev-vdW-DF2": {"copies_by_their_bonds": {"C to 1 Al": 9, "C to 1 Al and 1 Ta; H to 1 Ta": 1}}, "search": "The learned potential PET-MAD began 18 scans and 40 guesses with the bonds half made, tried tops in 64 further arrangements of the spectators, and refined the lowest. DFT tried 3 of its lowest paths, and a lower one may exist. Moves between sites, of the spectators too, are taken to be faster than the step.", "known_errors": ["Against 15 barriers of small molecules on Ru, Rh, Ir and NiAl, derived from measurements (three are those of functionals that match molecular beams, one of them RPBE), the mean absolute error was 0.41 eV (46% of the mean size) in rev-vdW-DF2, 0.50 (55%) in r²SCAN+rVV10, 0.35 (39%) in optB88-vdW and 0.16 (18%) in RPBE. On average rev-vdW-DF2 put the 7 from the gas 0.56 eV (77%) too low, the 5 splittings on the surface 0.29 eV (31%) too low and the 3 recombinations 0.28 eV (22%) too high. In rev-vdW-DF2, 29 differences between them of over 0.2 eV (0.87 on average) were 58% off, and 86% had the right sign. So rev-vdW-DF2 missed our pass mark (0.2 eV and 25%, with differences under 50% off and 85% right in sign). RPBE met it. Trends between faces are barely tested. No measured case had a halogen, a precursor or a large ligand, or was on Mo or a silicide.", "In all 26 whole reactions that were checked against tabulated enthalpies (of metal halides, carbonyls and RuO₄), all four methods put the way from the gaseous precursor to the film too far uphill, by a mean 1.6 to 1.9 eV a molecule (47% to 57% of the mean size). Their spread doesn't show this error, and how it's shared among the steps is unknown.", "That check is of clean faces. Among spectators only two values were checked, water's binding among O on Ru and CO's barrier to burning among O on Rh (with 0.44 of a layer, against the measured 0.5), and the mean absolute error was 0.18 eV (20% of the mean size) in rev-vdW-DF2, 0.33 (37%) in r²SCAN+rVV10, 0.18 (21%) in optB88-vdW and 0.27 (30%) in RPBE. These are too few for a pass.", "A lower arrangement may exist. A fragment that is no step's reactant has seldom had such a start.", "Of 161 random states and tops on covered faces, a search twice as long from another seed found one lower by over 0.1 eV for 29 (18%), by 1.12 eV at most, and only a higher one for 25. It found one for 1 of the 2 that had none.", "In 14 random cases with no spin in the narrower cells, VASP's r²SCAN+rVV10 gave the saddles' heights over their two ends within 0.008 eV of this program's on average (1.0% of their mean size), and 0.04 eV at worst."], "outcome": "On the lowest proposed path DFT couldn't converge this step's saddle, so the barrier is only an estimate, which may be too high or too low. The top is no stationary point: DFT relaxed it with its reacting coordinates held where PET-MAD's path was highest, and with springs on any other bond within the adsorbate that was about to part. ", "top_above_the_reactants_eV": {"clean": {"rev-vdW-DF2": 0.07, "r²SCAN+rVV10": 0.13, "optB88-vdW": 0.05, "RPBE": -0.05}}, "top_above_the_free_molecule_eV": {"clean": {"rev-vdW-DF2": -1.34, "r²SCAN+rVV10": -1.48, "optB88-vdW": -1.34, "RPBE": -0.1}}, "in_rev-vdW-DF2": {"apart": {"Al(C2H5)3*": "it lies clear of the slab"}, "at_the_top": {"bonds_to_the_slab_Å": {"Al1–Al(s)": [2.67], "C2–Al(s)": [2.09]}, "own_bonds_Å": {"C2–C5": 1.53, "Al1–C9": 1.99, "C9–C12": 1.54, "Al1–C16": 1.99, "C16–C19": 1.54}, "bader_charge_e": "not given, as its basins were doubtful", "work_function_eV": {"the_layer_alone": 4.8, "with_it": 4.45}, "wavenumbers_cm-1": "38 66 80 89 94 102 113 138 148 175 181 214 235 254 271 278 291 295 381 514 519 556 617 635 872 895 906 933 936 949 977 980 988 1154 1160 1164 1196 1213 1215 1356 1358 1366 1380 1396 1402 1437 1442 1444 1446 1453 1455 2841 2893 2902 2911 2917 2922 2949 2967 2970 2979 2990 2996 3002 3004 3031", "to_the_nearest_spectators_Å": ["H3–H(l) 1.75", "H3–H(l) 1.83", "H18–H(l) 1.94"]}}, "notes": ["Al(C2H5)3* is bound differently on the clean face (Al to 2 Al and 1 Ta; C to 1 Al (×2)), so the two faces' values are of unlike states.", "On the clean face, the Al–C distance is already 2.75 Å in the minimum before the saddle, which is past what counts as a bond. ", "Where a top lies below the reactants or the products, the barrier is only the rise to the higher of those.", "In RPBE the reactant lies above the free molecule at this structure, so barriers and rates from that state mean little there."], "doubts": ["Some of these results are doubtful; see the notes after them."], "notes_on_the_results": {"doubts": ["On PET-MAD 8 of 56 starts of Al(C2H5)3* broke up, so it may split where it reaches the slab, as most of those starts put it in a ready hole in the layer. Its state is only the lowest that stayed whole.", "In rev-vdW-DF2 1 of 5 starts of Al(C2H5)3* on the clean face didn't stay as they were. The lowest of those became Al(C2H5)2* + C2H5*, 0.01 eV above the given state, which may be short-lived.", "On PET-MAD 37 of 112 starts of Al(C2H5)3* on the clean face broke up, so it may split as it lands. Its state is only the lowest that stayed whole."]}, "run_times": ["a search for a fragment's layers with the learned potential PET-MAD (172 atoms): 5,309 s on 16 vCPUs (AMD EPYC).", "anneals by molecular dynamics, and relaxations with a learned potential, and not DFT (124 atoms): 147 s on one shared H100.", "relaxations with a learned potential, and not DFT (124 atoms): 4 s on one shared H100.", "rev-vdW-DF2 relaxation of a slab in our DFT code, 5 runs (124 atoms): 135 to 1,511 s each on 16 vCPUs (AMD EPYC, Intel Xeon).", "rev-vdW-DF2 single point on a slab in our DFT code, with a search for lower electronic states, 4 runs (124 to 146 atoms): 32 to 607 s each on 16 vCPUs (AMD EPYC, Intel Xeon).", "a search for a fragment's poses with the learned potential PET-MAD (106 atoms): 1,658 s on 16 vCPUs (AMD EPYC).", "a search for a step's saddles with the learned potential PET-MAD, 2 runs (106 to 146 atoms): 912 to 4,362 s each on 16 vCPUs (AMD EPYC).", "a search for a fragment's poses among spectators with the learned potential PET-MAD (146 atoms): 1,106 s on 16 vCPUs (Intel Xeon).", "rev-vdW-DF2 search for a saddle and its ends in our DFT code, with the learned potential PET-MAD choosing the steps (146 atoms): 2,408 s on 16 vCPUs (AMD EPYC).", "r²SCAN+rVV10 single point on a slab in our DFT code, with a search for lower electronic states, 2 runs (124 to 146 atoms): 177 to 521 s each on 16 vCPUs (AMD EPYC, Intel Xeon).", "optB88-vdW single point on a slab in our DFT code, with a search for lower electronic states, 2 runs (124 to 146 atoms): 83 to 195 s each on 16 vCPUs (Intel Xeon).", "RPBE single point on a slab in our DFT code, with a search for lower electronic states, 2 runs (124 to 146 atoms): 51 to 107 s each on 16 vCPUs (AMD EPYC, Intel Xeon).", "rev-vdW-DF2 force constants of an adsorbate by finite differences in our DFT code, 4 runs (146 atoms): 600 to 943 s each on 16 vCPUs (AMD EPYC, Intel Xeon)."]}